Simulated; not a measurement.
{"formula": "FrCeZnSe3", "space_group": "Cmcm", "property": "relaxed structure and formation energy", "method": {"name": "r²SCAN+rVV10", "program": "dft", "known_error": "On compounds with a large volume per atom in our tests, it missed measured formation enthalpies by 0.06 eV per atom and volumes by 1.7% on average."}, "notes": ["A learned potential took the relaxation's first steps, and DFT finished it. No distortion of lower symmetry was looked for, except any that an order of spins or orbitals brings, so the crystal may be unstable against one.", "The values with spin–orbit coupling rest on a further run, with no atom moved and the spins started along c. All the others leave it out.", "The hull is built from a list of measured and predicted phases of these elements, in the same method. Most of those were relaxed by a learned potential and then loosely by DFT, which in a few left the potential's cell as it was.", "A label such as Se1 counts that element's sites, in the structure's order.", "Our list of phases has no other structure of this formula, so none was compared.", "Nearly all the compounds of Fr from which the hull is built are copies of like elements' compounds, so a missing competing phase is likelier than usual.", "r²SCAN leaves the 4f electron of trivalent Ce at the Fermi level, which can make an insulator a metal. A partly filled 4f shell has several states in r²SCAN, and a calculation can end in one that is up to 0.1 eV per atom above the lowest.", "Francium has no stable isotope, so this crystal is radioactive.", "Its gap is called direct or indirect in the zone of the magnetic cell, which is twice as large as the crystal's primitive cell and folds its bands.", "r²SCAN+rVV10 can choose the wrong magnetic order, or give one to a crystal that really has none.", "The moment on Ce is the spin alone, without the orbital moment, which opposes the spin and is usually larger."], "caution": "Some of these results are doubtful; see the notes after them.", "values": {"formation_energy_eV_per_atom": -1.616, "energy_above_hull_meV_per_atom": 0, "band_gap_eV": 1.03, "gap_is_direct": true, "least_direct_gap_eV": 1.03, "density_g_per_cm3": 5.69, "volume_Å3_per_atom": 32.35, "magnetic_order": "antiferromagnetic", "kind_of_order_is_decided_in_this_method": true, "net_moment_μB_per_formula_unit": 0.0, "formation_energy_with_spin_orbit_eV_per_atom": -1.615, "band_gap_with_spin_orbit_eV": 0.99, "dimensions_of_bonding": 3, "is_polar": false, "nearest_neighbours_Å": {"Zn–Se": 2.43, "Ce–Se": 2.95, "Fr–Se": 3.69}, "neighbours": {"Fr": "8 Se (2 at 3.69, 4 at 3.74 and 2 at 4.07 Å)", "Ce": "6 Se (2 at 2.95 and 4 at 2.97 Å) [CeSe₆ octahedron, angles 86 to 94°]", "Zn": "4 Se (2 at 2.43 and 2 at 2.60 Å) [ZnSe₄ tetrahedron, angles 107 to 117°]", "Se1": "2 Zn at 2.60 Å (111° apart), 2 Ce at 2.95 Å and 2 Fr at 3.69 Å", "Se2": "1 Zn at 2.43 Å, 2 Ce at 2.97 Å and 3 Fr (2 at 3.74 and 1 at 4.07 Å)"}, "shortest_distances_of_other_pairs_Å": {"Ce–Zn": 3.61}, "lowest_mixture_of_other_formulas": [{"formula": "FrCeSe2", "space_group": "R-3m", "share_of_atoms": 0.667, "formation_energy_eV_per_atom": -1.98, "structure_is_by_analogy": true}, {"formula": "ZnSe", "space_group": "F-43m", "share_of_atoms": 0.333, "formation_energy_eV_per_atom": -0.828, "structure_is_from": "the Materials Project"}], "energy_above_that_mixture_meV_per_atom": -20}, "structure": {"cell": {"a": 4.275, "b": 16.035, "c": 11.327}, "sites": [["Fr", "4c", 0, 0.2607, 0.25], ["Ce", "4a", 0, 0, 0], ["Zn", "4c", 0, 0.5409, 0.25], ["Se", "4c", 0, 0.9485, 0.25], ["Se", "8f", 0, 0.3803, 0.5666]], "relaxed_in": "r²SCAN+rVV10", "before_relaxation": {"source": "a guess, made by putting other elements into another crystal's structure, with its cell estimated from like compounds, by learned potentials and a fit to DFT's volumes", "space_group": "Cmcm", "cell": {"a": 4.307, "b": 16.238, "c": 11.459}, "sites": [["Fr", "4c", 0, 0.2585, 0.25], ["Ce", "4a", 0, 0, 0], ["Zn", "4c", 0, 0.5382, 0.25], ["Se", "4c", 0, 0.9459, 0.25], ["Se", "8f", 0, 0.3812, 0.5689]]}}, "notes_on_the_results": {"notes": ["Through its 6 Se, Ce shares edges with 2 Ce and 4 Zn, and corners with 2 Ce (Ce–Se–Ce 148°). Through its 4 Se, Zn shares edges with 4 Ce, and corners with 2 Zn (Zn–Se–Zn 111°). That count leaves out Fr.", "The formation energy is relative to bcc Fr (a calculated form, as the solid has never been made), fcc Ce, hcp Zn and trigonal Se.", "The relaxed crystal is itself among the listed phases, one built by analogy with a form of CsSmZnSe₃.", "Beside the open 4f shell of trivalent Ce, the gap in r²SCAN+rVV10 usually opens at the 4f levels, and one of this size was typically a third of HSE06's in our tests."]}, "run_times": {"relaxation_and_ground_state": ["The learned potential PET-MAD, first guess at the structure, which DFT may not use (12 atoms): 13 s on 4 vCPUs (AMD EPYC).", "r²SCAN+rVV10 single point, 2 runs (12 atoms): 29 s (81 k-points, light settings) and 80 s (24 k-points, spin-polarised) on 4 vCPUs (AMD EPYC).", "r²SCAN+rVV10 single point, 15 runs (spin-polarised): from 31 s (12 atoms, 80 k-points, light settings) to 3.4 min (24 atoms, 72 k-points) on 16 vCPUs, summing to 20 min.", "r²SCAN+rVV10 relaxation (12 atoms, 81 k-points, spin-polarised, 7 steps): 4.8 min on 16 vCPUs (Intel Xeon).", "r²SCAN+rVV10 single point with band energies, 3 runs (24 atoms, spin-polarised): from 42 s (8 k-points, bands at 12 k-points) to 5.3 min (72 k-points, bands at 62 k-points) on 16 vCPUs, summing to 8.3 min.", "r²SCAN+rVV10+SOC single point with band energies (24 atoms, 8 k-points, bands at 12 k-points): 21 min on 16 vCPUs (Intel Xeon).", "Together these used 15 vCPU-hours."]}}